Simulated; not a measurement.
{"formula": "SrPt2Zn9", "space_group": "I4_1/amd", "property": "plasma frequency and Fermi velocity", "method": {"name": "r²SCAN", "program": "The DFT code and BoltzTraP2 26.3.1", "known_error": "In our tests on 28 metals, its plasma frequencies missed the measured ones by 13% in the median and were mostly too high, most of all in the magnets Fe and FeSn, at 1.7 and 2.6 times the measured."}, "notes": ["BoltzTraP2 interpolated the bands from 943 irreducible k-points. The sums over the Fermi surface are at 300 K, without spin–orbit coupling. The plasma frequency is Drude's, unscreened. All electrons are taken to have one mean free path λ, which isn't calculated. Correlations that make electrons heavier are left out."], "values": {"plasma_frequency_eV": 3.51, "rms_fermi_velocity_1e5_m_per_s": 3.72, "resistivity_times_mean_free_path_1e-16_ohm_m2": 17.3, "lowest_plasma_frequency_eV": 3.43, "highest_plasma_frequency_eV": 3.68, "resistivity_times_mean_free_path_along_best_axis_1e-16_ohm_m2": 15.7, "resistivity_times_mean_free_path_along_worst_axis_1e-16_ohm_m2": 18.1}, "structure": {"origin_choice": 2, "cell": {"a": 10.603, "c": 6.94}, "sites": [["Sr", "4a", 0, 0.75, 0.125], ["Pt", "8d", 0, 0, 0.5], ["Zn", "4b", 0, 0.25, 0.375], ["Zn", "32i", 0.1231, 0.0407, 0.1834]], "relaxed_in": "r²SCAN", "starting_structure": "a calculated one from the Alexandria database"}, "ground_state": {"method": "r²SCAN", "program": "dft", "energy_above_hull_meV_per_atom": 0, "magnetic_order": "none"}, "notes_on_the_results": {"notes": ["The plasma frequency is 3.43 eV in the ab plane and 3.68 along c, with a root mean square of 3.51. On their own k-mesh, these sums have 0.56 states per eV and atom at the Fermi level.", "The resistivity times λ is 18.1 × 10⁻¹⁶ Ω m² in the ab plane and 15.7 along c, with a harmonic mean of 17.3."]}, "run_times": {"this_property": ["r²SCAN single point with band energies, 9 runs (24 atoms, 108 k-points): from 17 s (bands at 71 k-points) to 3.0 min (bands at 320 k-points) on 16 vCPUs, summing to 13 min.", "BoltzTraP2, band interpolation and Boltzmann transport, 5 runs (24 atoms, 8 bands): from 3 s (36 irreducible k-points) to 11 s (943 irreducible k-points) on 4 vCPUs (AMD EPYC), summing to 27 s.", "Together these used 3.6 vCPU-hours."]}}